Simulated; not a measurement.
{"formula": "Ca2C3", "space_group": "Fdd2", "property": "band gap", "method": {"name": "HSE06, without phonons or spin–orbit coupling, but for the values that name the coupling", "program": "dft", "known_error": "In our tests on 150 semiconductors to which it gave 1 to 4 eV, HSE06 missed the measured gap by 0.3 eV on average, and was up to about 1 eV too narrow in ionic ones."}, "notes": ["HSE06's band edges were sought on its k-mesh, at points where the ground state's bands lie at or near their edges, and where its own levels pointed to a narrower gap. So a place that symmetry doesn't fix is usually taken from those bands, and is only rough.", "Coordinates of k are in the reciprocal axes of the conventional cell."], "values": {"band_gap_eV": 1.79, "gap_type": "indirect", "valence_top_at": "near k = (0.33, 0, 0)", "conduction_bottom_at": "near k = (0, 0.78, 0)", "least_direct_gap_eV": 1.86, "least_direct_gap_at": "near k = (0, 0.78, 0)", "band_gap_with_spin_orbit_eV": 1.79}, "structure": {"cell": {"a": 11.87, "b": 14.016, "c": 3.869}, "sites": [["Ca", "16b", 0.0424, 0.1581, 0], ["C", "8a", 0, 0, 0.2702], ["C", "16b", 0.1113, 0.4923, 0.7459]], "relaxed_in": "r²SCAN", "starting_structure": "a calculated one from the Alexandria database"}, "ground_state": {"method": "r²SCAN", "program": "dft", "energy_above_hull_meV_per_atom": 143, "band_gap_eV": 1.36, "magnetic_order": "none"}, "notes_on_the_results": {"notes": ["Spin–orbit coupling doesn't change the gap in r²SCAN on this structure, and so is taken not to change HSE06's.", "The remaining notes are on the crystal's structure and ground state.", "Started from a learned potential's guess instead, DFT relaxes the crystal into another form, with space group Fdd2 and 15.94 Å³ per atom, which is 85 meV per atom lower.", "The crystal lies 143 meV per atom above another structure of this formula, one from our own calculations in space group C2/m."]}, "run_times": {"this_property": ["HSE06 single point with band energies (10 atoms, 162 k-points, bands at 6 k-points): 46 s on 16 vCPUs (Intel Xeon).", "r²SCAN+SOC single point with band energies (10 atoms, 81 k-points, with a search for the band edges over many further k-points): 12 s on 16 vCPUs (AMD EPYC).", "Together these used 15 vCPU-minutes.", "Of these, the runs added for a study of the band edges with spin–orbit coupling (methods run: r²SCAN+SOC) used 3.2 vCPU-minutes.", "A calculation may also rest on runs that weren't added for it."]}}